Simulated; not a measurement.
{"subject": "A step of wet etching: the Zr–O bond of Zr(OH)₃–OZr(OH)₃, attacked in water by H₃O⁺ (hydrolysis), with 2 further water molecules", "context": "The cluster is a free molecule that stands for one site of ZrO₂, with no lattice to hold it. A metal starts with at most four neighbours here, fewer than it has in many solids, and so may react far more easily than its film. Its levels include its uptake of water, which is taken to be fast, so they aren't like for like with a nonmetal's. It can take up only the case's own few waters, which it shares with any second metal, so it may still have too few. The etchant is met in acid baths. Clusters and etchants are crossed systematically, so this needn't be a workable etch, and one step's rate isn't a film's etch rate.", "cluster_smiles": "[OH][Zr]([OH])([OH])[O:2][Zr:1]([OH])([OH])[OH]", "etchant_smiles": "[OH3+:3]", "numbered_atoms": "1 is the centre, 2 leaves it, and 3 or an atom like it attacks. Protons on N, O, S and halogens are free to move, so the names are of the starting forms.", "total_charge": 1, "method": {"search": "A learned potential (OrbMol-v2), with a correction for the solvent that we fitted to DFT, searched at random for the complexes, intermediates and saddles, with protons passing directly or by way of the other molecules. It kept only paths on which the named etchant breaks the named bond, though a water may bind the centre too, and which leave the cluster's other bonds whole. So an attack by another of the molecules, on another bond or on a capping group may be faster. It also left out structures with a further bridge to a metal, which can be much lower. Most of that search ran on a quicker network that we taught to copy the potential, which then refined the lowest. A second search tried more of the waters on each metal, and other ways of sharing them and their protons, at the minima and saddles of the likelier paths, and a third did so again at those that then seemed to decide the barrier. DFT converged those that seemed clearly lower, and ωB97M-V chose among them. B3LYP-D4 binds each of a metal's ligands about 10 kJ/mol more weakly than ωB97M-V. That, and its liking for H₃O⁺, were then allowed for in choosing those forms, the paths and the side wells. All structures are closed shells, so no path by way of radicals, or of the solid's own electrons and holes, was searched.", "structures_and_vibrations": "B3LYP-D4 in PySCF, in a C-PCM continuum of water with SMD's radii (but at least 2 Å for metals), then converged the lowest candidates, followed each saddle downhill to both its ends by relaxations in short steps, and gave the vibrations, by differences of its forces. Its basis is def2-SVP on H to F, and def2-TZVP on heavier atoms without the main groups' f functions, with diffuse functions on N, chalcogens and halogens. Every structure, vibration and energy here is from DFT or beyond. ", "energies": "Final energies are single points by PySCF, in the def2-TZVPD basis with density fitting, in SMD's continuum of water at 25 °C, with SMD18's radii for Br and I and at least 2 Å for each metal. Elements past Kr have def2's scalar-relativistic core potentials, and there is no other relativity, no spin–orbit coupling and no counterpoise correction. The second continuum is C-PCM, with 1.2 times the van der Waals radii (1.32 Å for H, and at least 2.4 Å for metals) and no surface tensions. The values in a vacuum are on the same structures. There most ions with two or more negative charges don't bind their last electrons, which only the basis holds in. CCSD(T) is a composite estimate of its basis limit in a vacuum, with ωB97M-V's solvation energy added: Hartree–Fock in quadruple zeta, MP2's correlation extrapolated from triple and quadruple zeta (both by PySCF), and Psi4's DLPNO-CCSD(T) less its local MP2 in triple zeta, with its normal cut-offs, but for a tight one on pairs and looser ones on triples. The bases are jun-cc-pV(n+d)Z for H, B to F and Al to Cl, cc-pwCVnZ for the d block, and aug-cc-pwCVnZ less its highest diffuse shell for the heavier p block, with core potentials from Cu on. The d block's outer cores and the heavier p block's d shells are correlated, and other cores are frozen. On 14 small reactions of ours, the local approximation was 0.014 eV (0.6% of their mean size) from canonical CCSD(T) on average, and at most 0.04 eV (3%), and bound every complex a little too weakly.", "charges_and_bond_orders": "Charges, Wiberg's bond orders (both in intrinsic atomic orbitals) and frontier levels are ωB97M-V's in SMD. Atoms are numbered by their lines in that point's own structure, and angles are in degrees.", "free_energies": "A free energy adds to each method's energy the zero-point and thermal terms of a rigid rotor and harmonic oscillator, with Grimme's free-rotor entropy for soft modes, at 1 mol/L. Each state is the lowest arrangement that was found for it, with no symmetry number or entropy of conformers, so values are for one bond. Changes of conformer and of hydrogen bonds, the moves of protons away from an intermediate's centre or within the reactants' and products' complexes, and a metal's uptake of water are all taken to be fast.", "barriers_and_rates": "The barrier is the largest rise in free energy along the path, from the separate reactants, their complex, or any intermediate that is reached before that rise's top. B3LYP-D4, with estimated thermal terms, judges which minima off the path are so reached. But where such a minimum seemed deep enough to raise the barrier, and its way in lay within about 30 kJ/mol of that top, ωB97M-V at 25 °C settles it for all methods. Every method's barrier is along the path that is lowest by ωB97M-V, which needn't be its own lowest. Rates are Eyring's, with no tunnelling or recrossing. The continuum is that of pure water at 25 °C at every temperature, which is a rough stand-in for a hot or concentrated bath, and its own entropy is counted in the energy. Bringing molecules together costs a gas's entropy here, so a barrier from the separate reactants probably grows too fast with temperature, by roughly 15 kJ/mol in 100 K, and these rates give no reliable activation energy."}, "known_errors": "These calculations missed their check against measurements, in every method. On 31 measured rates of molecules in water, ωB97M-V's barriers are 13 kJ/mol (17%) off on average, which is over a hundredfold in rate. It orders 49 of 53 clearly different pairs of molecules' rates rightly, but its differences are about as far off as the measured ones are large. Against 19 etch rates of Si, Ge and their compounds, each taken as one site's barrier, it's 27 kJ/mol (30%) off, and orders only 16 of 21 clear pairs rightly, so it doesn't predict selectivities. Its 22 activation energies are 30 kJ/mol (51%) too low on average. No molecule tested an oxidation, fluoride's attack on Si, or any bond of Si or Ge but Si–O, and nothing tested HfO₂, ZrO₂, a low-k film or any III–V compound but AlN. For metals, ωB97M-V's barriers are 15 kJ/mol (29%) too low on average for eight exchanges on dissolved Al and Ga. Against nine etch rates of metals' oxides they are 44 (54%) too low, and order only 8 of 14 clear pairs rightly. Water's own path also runs in such a bath, so a barrier above water's doesn't mean that this etchant slows the step. In our own tests, three new searches in place of the one, with an earlier and less thorough way of following them up, moved 102 barriers by 4 kJ/mol (6%) on average, 13 of them by over 10, and by at most 26. Converging and vibrating the structures again in a triple-zeta basis on every atom moved 21 smaller cases' barriers by 1.2 kJ/mol (1.4%) on average, and by at most 4. The forces leave out the grid's response. Adding it, on a finer grid, moved 34 structures' free energies by 0.3 kJ/mol on average (0.4% of a typical barrier), and by at most 3.", "separate_reactants": {"about": "The zero of every level is the cluster alone at 1 mol/L, and the etchant together with its waters at 1 mol/L, each in the continuum. Its metal has taken up no more water there, so the other levels include any that it then binds.", "cluster": {"centre": "Zr6", "centre's_charge": 1.84, "centre's_neighbours": [{"atoms": "Zr6–O5", "group": "O(Zr), which leaves", "length_ang": 1.965, "bond_order": 0.93, "charge": -0.84, "hydrogen_bonds_accepted": 0}, {"atoms": "Zr6–O7", "group": "OH", "length_ang": 2.01, "bond_order": 0.8, "charge": -0.86, "hydrogen_bonds_accepted": 1, "angle_from_the_leaving_atom": 103}, {"atoms": "Zr6–O8", "group": "OH", "length_ang": 1.994, "bond_order": 0.86, "charge": -0.87, "hydrogen_bonds_accepted": 0, "angle_from_the_leaving_atom": 111}, {"atoms": "Zr6–O9", "group": "OH", "length_ang": 1.986, "bond_order": 0.89, "charge": -0.86, "hydrogen_bonds_accepted": 0, "angle_from_the_leaving_atom": 114}], "highest_filled_eV": -10.892, "lowest_empty_eV": 0.507}, "etchant_with_its_waters": {"molecules": "H₃O⁺ + 2 H₂O", "highest_filled_eV": -12.399}}, "mechanism": "hydrolysis, in which the metal's uptake of water isn't counted as a step of its own", "lowest_path_found": [{"point": "the reactants' complex", "molecules": "Zr₂H₁₃O₁₀⁺", "free_energy_at_25_C_kJ_per_mol": {"ωB97M-V": -97.2, "PBE0-D3(BJ)": -72.9, "r²SCAN-D4": -85.5, "LC-ωPBE-D3(BJ)": -92.6, "ωB97M-V in C-PCM": -132.7}, "energy_without_thermal_terms_by_ωB97M-V_kJ_per_mol": -159.1, "centre": "Zr6", "centre's_charge": 1.82, "centre's_neighbours": [{"atoms": "Zr6–O5", "group": "OH(Zr), which leaves", "length_ang": 2.168, "bond_order": 0.47, "charge": -0.82, "hydrogen_bonds_accepted": 0}, {"atoms": "Zr6–O7", "group": "OH₂", "length_ang": 2.212, "bond_order": 0.4, "charge": -0.72, "hydrogen_bonds_accepted": 0, "angle_from_the_leaving_atom": 78}, {"atoms": "Zr6–O9", "group": "OH", "length_ang": 2.022, "bond_order": 0.76, "charge": -0.83, "hydrogen_bonds_accepted": 1, "angle_from_the_leaving_atom": 88}, {"atoms": "Zr6–O11", "group": "OH", "length_ang": 1.962, "bond_order": 0.98, "charge": -0.81, "hydrogen_bonds_accepted": 0, "angle_from_the_leaving_atom": 163}, {"atoms": "Zr6–O12", "group": "OH", "length_ang": 1.986, "bond_order": 0.89, "charge": -0.85, "hydrogen_bonds_accepted": 0, "angle_from_the_leaving_atom": 90}]}, {"point": "saddle 1", "what": "Between the two ends of its descents, Zr6–O5 breaks.", "unstable_mode_per_cm": "96i", "that_mode_mostly_changes": ["O5–Zr6"], "free_energy_at_25_C_kJ_per_mol": {"ωB97M-V": -50.6, "PBE0-D3(BJ)": -33.5, "r²SCAN-D4": -42.8, "LC-ωPBE-D3(BJ)": -46.2, "ωB97M-V in C-PCM": -72.8}, "energy_without_thermal_terms_by_ωB97M-V_kJ_per_mol": -112.1, "centre": "Zr6", "centre's_charge": 1.88, "centre's_neighbours": [{"atoms": "Zr6–O5", "group": "OH(Zr), which leaves", "length_ang": 3.204, "bond_order": 0.05, "charge": -0.82, "hydrogen_bonds_accepted": 0}, {"atoms": "Zr6–O7", "group": "OH", "length_ang": 2.019, "bond_order": 0.76, "charge": -0.83, "hydrogen_bonds_accepted": 1, "angle_from_the_leaving_atom": 69}, {"atoms": "Zr6–O8", "group": "OH", "length_ang": 2.017, "bond_order": 0.76, "charge": -0.82, "hydrogen_bonds_accepted": 1, "angle_from_the_leaving_atom": 83}, {"atoms": "Zr6–O9", "group": "OH", "length_ang": 1.984, "bond_order": 0.88, "charge": -0.86, "hydrogen_bonds_accepted": 0, "angle_from_the_leaving_atom": 63}, {"atoms": "Zr6–O11", "group": "OH", "length_ang": 1.959, "bond_order": 0.98, "charge": -0.81, "hydrogen_bonds_accepted": 0, "angle_from_the_leaving_atom": 168}]}, {"point": "the products' complex", "molecules": "ZrH₉O₆⁺ + ZrH₄O₄", "free_energy_at_25_C_kJ_per_mol": {"ωB97M-V": -60.1, "PBE0-D3(BJ)": -44.0, "r²SCAN-D4": -50.6, "LC-ωPBE-D3(BJ)": -58.3, "ωB97M-V in C-PCM": -79.5}, "energy_without_thermal_terms_by_ωB97M-V_kJ_per_mol": -117.8, "centre": "Zr6", "centre's_charge": 1.88, "centre's_neighbours": [{"atoms": "Zr6–O5", "group": "OH₂(Zr), which leaves", "length_ang": 3.761, "bond_order": 0, "charge": -0.71, "hydrogen_bonds_accepted": 0}, {"atoms": "Zr6–O7", "group": "OH", "length_ang": 2.001, "bond_order": 0.8, "charge": -0.82, "hydrogen_bonds_accepted": 1}, {"atoms": "Zr6–O9", "group": "OH", "length_ang": 1.926, "bond_order": 1.05, "charge": -0.78, "hydrogen_bonds_accepted": 0}, {"atoms": "Zr6–O11", "group": "OH", "length_ang": 2.0, "bond_order": 0.81, "charge": -0.82, "hydrogen_bonds_accepted": 1}, {"atoms": "Zr6–O12", "group": "OH", "length_ang": 2.002, "bond_order": 0.8, "charge": -0.82, "hydrogen_bonds_accepted": 1}]}], "barrier": {"at_25_C_kJ_per_mol": {"ωB97M-V": 46.6, "PBE0-D3(BJ)": 39.4, "r²SCAN-D4": 42.7, "LC-ωPBE-D3(BJ)": 46.4, "ωB97M-V in C-PCM": 59.9}, "range_over_the_methods_kJ_per_mol": 20.5, "that_range_as_percent_of_ωB97M-V's_barrier": 44, "by_ωB97M-V_it_runs": "from the reactants' complex to saddle 1", "its_parts_by_ωB97M-V_kJ_per_mol": {"energy_in_a_vacuum": 77.9, "the_continuum": -30.8, "zero_point_energy": -1.1, "thermal_enthalpy": -1.7, "minus_T_times_entropy": 2.3}, "the_same_rise_by_the_structures'_B3LYP-D4_kJ_per_mol": 45.8}, "rates": [{"celsius": 25, "barrier_by_ωB97M-V_kJ_per_mol": 46.6, "log10_of_the_rate_per_second_with_1_mol_per_L_of_etchant": {"ωB97M-V": 4.6, "PBE0-D3(BJ)": 5.9, "r²SCAN-D4": 5.3, "LC-ωPBE-D3(BJ)": 4.7, "ωB97M-V in C-PCM": 2.3}}, {"celsius": 80, "barrier_by_ωB97M-V_kJ_per_mol": 47.0, "log10_of_the_rate_per_second_with_1_mol_per_L_of_etchant": {"ωB97M-V": 5.9, "PBE0-D3(BJ)": 7.0, "r²SCAN-D4": 6.5, "LC-ωPBE-D3(BJ)": 5.9, "ωB97M-V in C-PCM": 3.9}}, {"celsius": 160, "barrier_by_ωB97M-V_kJ_per_mol": 47.8, "log10_of_the_rate_per_second_with_1_mol_per_L_of_etchant": {"ωB97M-V": 7.2, "PBE0-D3(BJ)": 8.1, "r²SCAN-D4": 7.7, "LC-ωPBE-D3(BJ)": 7.2, "ωB97M-V in C-PCM": 5.6}}], "net_reaction": {"about": "That bond's reaction with the neutral reagent, between separate molecules in the continuum with no explicit water, each at 1 mol/L but for water, which is pure. Against eight measured equilibria, ωB97M-V's net reactions are 28 kJ/mol (109%) too favourable for the four in which HF replaces a borate's OH, and 6 (47%) off on average for the rest.", "smiles": "O + [OH][Zr]([OH])([OH])[O][Zr]([OH])([OH])[OH] >> [OH][Zr]([OH])([OH])[OH] + [OH][Zr]([OH])([OH])[OH]", "free_energy_at_25_C_kJ_per_mol": {"ωB97M-V": 3.5, "PBE0-D3(BJ)": 7.0, "r²SCAN-D4": 6.9, "LC-ωPBE-D3(BJ)": 4.0, "CCSD(T)": 14.0, "ωB97M-V in C-PCM": -0.5}, "energy_without_thermal_terms_by_ωB97M-V_kJ_per_mol": 39.0}, "starts_in_the_search": 10362, "series": ["M(OH)₃–OM(OH)₃, in which what changes is the element M", "Zr(OH)₃–OZr(OH)₃ with each etchant"], "structures_ang": {"the separate cluster": ["O -2.193 0.197 0.410", "Zr -0.830 1.626 0.613", "O -0.705 2.315 2.484", "O -1.152 3.175 -0.607", "O 0.803 0.642 0.095", "Zr 1.154 -1.198 -0.498", "O -0.678 -2.026 -0.481", "O 2.355 -2.143 0.782", "O 2.017 -1.304 -2.283", "H -1.859 -0.671 0.086", "H -0.730 1.782 3.292", "H -1.416 3.128 -1.537", "H -1.011 -2.685 -1.108", "H 2.250 -2.194 1.743", "H 1.997 -0.644 -2.992"], "the reactants' complex": ["O -0.902 -3.373 -0.034", "Zr -0.681 -1.502 -0.691", "O 1.343 -1.584 -0.993", "O -1.325 -1.688 -2.558", "O -0.407 0.663 -0.692", "Zr 0.932 2.030 0.327", "O 2.338 0.748 -0.801", "O -0.725 -1.020 1.526", "O 0.156 1.381 2.077", "O -2.921 -0.960 -0.310", "O 2.547 2.937 0.975", "O -0.092 3.575 -0.384", "H -0.841 -3.796 0.832", "H 2.041 -0.231 -0.911", "H -2.179 -1.625 -3.007", "H 1.888 -2.354 -0.780", "H -0.495 -1.696 2.182", "H 0.585 1.552 2.929", "H 3.276 0.760 -0.553", "H -3.600 -1.366 -0.873", "H -3.264 -0.987 0.598", "H -1.043 1.120 -1.266", "H 3.497 3.079 1.061", "H 0.264 4.467 -0.509", "H -0.391 -0.130 1.855"], "saddle 1": ["O 1.156 0.952 1.114", "Zr -0.241 -0.778 1.577", "O -0.856 0.348 3.104", "O -0.832 -2.555 2.209", "O -1.656 -0.332 0.223", "Zr -0.696 1.165 -2.442", "O -0.198 -0.791 -2.493", "O 0.605 2.037 -1.171", "O -2.559 1.496 -1.845", "O 0.881 -1.570 -0.235", "O -0.458 1.937 -4.227", "O 1.780 -1.421 2.535", "H 0.976 1.411 0.228", "H -0.724 1.290 3.278", "H -0.505 -3.326 2.690", "H 1.217 1.648 1.785", "H 1.210 2.747 -1.435", "H -2.801 1.094 -0.992", "H 0.119 -1.235 -3.294", "H 1.848 -1.509 -0.272", "H 0.524 -1.303 -1.138", "H -1.929 -0.977 -0.447", "H -1.065 2.443 -4.787", "H 2.450 -0.747 2.738", "H 1.753 -2.021 3.298"], "the products' complex": ["O -1.286 -2.212 -2.585", "Zr -1.372 -1.617 -0.677", "O -1.324 -0.393 1.238", "O -3.340 -1.314 -0.531", "O -0.867 0.405 -1.579", "Zr 1.620 1.921 0.801", "O 0.056 2.523 -0.293", "O 0.869 -1.608 -0.297", "O 2.805 3.324 1.379", "O -1.269 -3.413 0.195", "O 0.769 0.858 2.267", "O 2.460 0.510 -0.345", "H -1.305 -1.680 -3.392", "H -0.115 3.396 -0.676", "H -3.867 -0.934 0.186", "H -0.531 0.042 1.669", "H 1.494 -0.828 -0.359", "H 3.415 4.012 1.667", "H -0.560 1.231 -1.100", "H -0.504 -3.971 0.390", "H -2.099 0.140 1.469", "H -0.471 0.428 -2.463", "H 0.810 0.991 3.225", "H 3.393 0.385 -0.572", "H 1.221 -2.199 0.386"]}, "run_times": ["search by a learned potential (OrbMol-v2) plus a model of solvation (25 atoms): 846 s on 32 vCPUs (AMD EPYC).", "convergence of saddles, with the descents to their ends, by B3LYP-D4 in C-PCM water, in PySCF, 2 runs (25 atoms): 699 to 741 s each on 8 vCPUs (AMD EPYC).", "relaxation of the lowest candidates by B3LYP-D4 in C-PCM water, in PySCF, 3 runs (15 to 25 atoms): 233 to 556 s each on 8 vCPUs (AMD EPYC).", "search by a learned potential (OrbMol-v2) plus a model of solvation, 5 runs (10 to 25 atoms): 83 to 963 s each on 16 vCPUs (AMD EPYC, Intel Xeon).", "vibrations by B3LYP-D4 in C-PCM water, in PySCF, 5 runs (15 to 25 atoms): 340 to 2,889 s each on 16 vCPUs (AMD EPYC, Intel Xeon).", "def2-TZVPD single points in PySCF, in four functionals in SMD water, and in ωB97M-V also in C-PCM and a vacuum, 4 runs (25 atoms): 664 to 933 s each on 8 vCPUs (AMD EPYC, Intel Xeon).", "relaxation of the lowest candidates by B3LYP-D4 in C-PCM water, in PySCF, 3 runs (3 to 10 atoms): 17 to 136 s each on 4 vCPUs (AMD EPYC, Intel Xeon).", "vibrations by B3LYP-D4 in C-PCM water, in PySCF, 3 runs (3 to 10 atoms): 7 to 128 s each on 4 vCPUs (AMD EPYC).", "search by a learned potential (OrbMol-v2) plus a model of solvation, 2 runs (3 to 9 atoms): 10 to 228 s each on 4 vCPUs (AMD EPYC).", "def2-TZVPD single points in PySCF, in four functionals in SMD water, and in ωB97M-V also in C-PCM and a vacuum, 4 runs (3 to 15 atoms): 18 to 511 s each on 4 vCPUs (AMD EPYC, Intel Xeon)."]}